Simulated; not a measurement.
{"material": "amorphous P₂Si₂O₉ on Ge₇Sn", "family": "amorphous insulators on silicon, germanium and other cubic channels", "design": {"channel": "Ge7Sn", "host": "Si", "guest": "P", "share": 0.5, "nitrogen": 0}, "what": "one periodic stack of amorphous P₂Si₂O₉ and Ge₇Sn(001), with two interfaces", "formula": "Sn12Ge76O115P22Si22", "method": "A stack is periodic, with two abrupt interfaces on Ge₇Sn(001), and has no native oxide, interlayer, hydrogen or fixed charge. The insulator has just enough extra anions to take the electrons of the faces' cut bonds. The channel is an unstrained, ordered cell of eight atoms, and not a random alloy. The insulator was melted and quenched between the faces by the learned potential PET-MAD, with every mass set to 25 u, under restraints that keep the channel whole, its back bonds free of anions, the anions apart and the film unpolarised. Then r²SCAN relaxed it for up to about eight steps at one k-point, with the channel's inner planes held, and lined up the two sides by the potentials at their atoms. The insulator's edges are medians over 6 cells of the glass alone, which PET-MAD quenched and r²SCAN relaxed. They are from PBE0 with 1/ε∞ of exact exchange, in one snapshot of PET-MAD's zero-point and 300 K vibrations. The channel's edges are HSE06's at r²SCAN's lattice, with the valence edge raised as spin–orbit coupling raises r²SCAN's. The code is our DFT code, but for the channel's lattice and spin–orbit shift and the glass's ε∞, which are VASP's.", "check_against_measurements": {"summary": "This method failed its check, against internal photoemission from one group on 12 channels and photoemission from seven groups on silicon. Between channels, a change in the insulator's conduction edge over the channel's valence edge was 0.68 eV off (root mean square), where 0.5 was allowed and predicting no change gives 0.70. A change of insulator was 0.69 eV off for electrons, against 0.64, and 0.87 for holes, against 0.92. Without silica, both were about twice as far off as predicting no change. Against internal photoemission, the conduction edges of insulators other than silica lay 0.5 eV too low on silicon, on average, and 0.5 eV too high on germanium. Barriers for holes were 0.7 eV too high on average, and Al₂O₃'s and HfO₂'s on silicon 0.9 to 2.3 eV too high. Nine of the alloy channels weren't compared, SiGe among them. The channel's gap, which the barrier for electrons subtracts, is unchecked, as are the density, the permittivity and the bonds.", "properties": {}}, "caveats": ["The potential feels no long-range field, and it sets where the ions near the interface end up, and so the interface's dipole. Melting eight pairs again in r²SCAN moved their mean barriers by up to 0.7 eV, and the standard errors leave that out.", "A stack has a gap if r²SCAN gives it over 0.3 eV at its one k-point. The others are averaged in, and the mean is unsound if they are the majority.", "By our own rule, a cell is partly crystallised if its cations' strongest Bragg peak is over half a perfect crystal's. Glassy ones have 0.15 to 0.4 of it, and some lie between.", "The hybrid's gaps of these glasses can miss those of real films by about 2 eV either way. Silica's is 9.9 eV against a measured 8.9 (Afanas'ev and Stesmans, 2000)."], "caution": "Some of these results are doubtful; see the notes after them.", "this_stack": {"electron_barrier_ev": null, "hole_barrier_ev": null, "r2scan_gap_at_one_k_point_ev": 0.099}, "mean_of_all_stacks": {"electron_barrier_ev": null, "hole_barrier_ev": null, "percent_with_a_gap": 40.0}, "partly_crystallised": false, "strongest_bragg_peak_of_the_cations": 0.28, "mean_atom_of_the_channel_faces": {"bonds_to_insulator_anions": 2.25, "bonds_to_insulator_cations": 0.0, "bonds_along_the_face": 0.0, "share_with_under_four_bonds": 0.062}, "largest_force_left_ev_angstrom": 0.074, "quench_ps": 14.1, "structure_from_learned_potential": {"lattice_angstrom": [[11.592, 0.0, 0.0], [0.0, 11.592, 0.0], [0.0, 0.0, 34.175]], "sites_fractional": [["Ge", 0.0608, 0.9029, 0.4345], ["Ge", 0.2869, 0.2801, 0.4242], ["Ge", 0.9953, 0.4501, 0.4382], ["Ge", 0.256, 0.7676, 0.4151], ["Ge", 0.4816, 0.944, 0.4252], ["Ge", 0.7554, 0.292, 0.4257], ["Ge", 0.5169, 0.4793, 0.4373], ["Ge", 0.7998, 0.7914, 0.4374], ["Ge", 0.1327, 0.3729, 0.3836], ["Sn", 0.3952, 0.12, 0.3856], ["Ge", 0.1422, 0.8858, 0.3698], ["Sn", 0.3892, 0.6066, 0.3868], ["Ge", 0.6204, 0.3915, 0.3773], ["Sn", 0.8727, 0.127, 0.3856], ["Ge", 0.6368, 0.8568, 0.3857], ["Sn", 0.8978, 0.6224, 0.3914], ["Ge", 0.0052, 0.253, 0.34], ["Ge", 0.2627, 0.0156, 0.3359], ["Ge", 0.0045, 0.7556, 0.339], ["Ge", 0.247, 0.499, 0.3399], ["Ge", 0.5077, 0.2562, 0.3388], ["Ge", 0.744, 0.9898, 0.3412], ["Ge", 0.5039, 0.7483, 0.3405], ["Ge", 0.7563, 0.5097, 0.3404], ["Ge", 0.125, 0.125, 0.2982], ["Ge", 0.375, 0.375, 0.2982], ["Ge", 0.125, 0.625, 0.2982], ["Ge", 0.375, 0.875, 0.2982], ["Ge", 0.625, 0.125, 0.2982], ["Ge", 0.875, 0.375, 0.2982], ["Ge", 0.625, 0.625, 0.2982], ["Ge", 0.875, 0.875, 0.2982], ["Ge", 0.0041, 0.9959, 0.2572], ["Ge", 0.2459, 0.2541, 0.2572], ["Ge", 0.0041, 0.4959, 0.2572], ["Ge", 0.2459, 0.7541, 0.2572], ["Ge", 0.5041, 0.9959, 0.2572], ["Ge", 0.7459, 0.2541, 0.2572], ["Ge", 0.5041, 0.4959, 0.2572], ["Ge", 0.7459, 0.7541, 0.2572], ["Ge", 0.125, 0.375, 0.2134], ["Sn", 0.375, 0.125, 0.2134], ["Ge", 0.125, 0.875, 0.2134], ["Sn", 0.375, 0.625, 0.2134], ["Ge", 0.625, 0.375, 0.2134], ["Sn", 0.875, 0.125, 0.2134], ["Ge", 0.625, 0.875, 0.2134], ["Sn", 0.875, 0.625, 0.2134], ["Ge", 0.0041, 0.2541, 0.1696], ["Ge", 0.2459, 0.9959, 0.1696], ["Ge", 0.0041, 0.7541, 0.1696], ["Ge", 0.2459, 0.4959, 0.1696], ["Ge", 0.5041, 0.2541, 0.1696], ["Ge", 0.7459, 0.9959, 0.1696], ["Ge", 0.5041, 0.7541, 0.1696], ["Ge", 0.7459, 0.4959, 0.1696], ["Ge", 0.125, 0.125, 0.1286], ["Ge", 0.375, 0.375, 0.1286], ["Ge", 0.125, 0.625, 0.1286], ["Ge", 0.375, 0.875, 0.1286], ["Ge", 0.625, 0.125, 0.1286], ["Ge", 0.875, 0.375, 0.1286], ["Ge", 0.625, 0.625, 0.1286], ["Ge", 0.875, 0.875, 0.1286], ["Ge", 0.0152, 0.9885, 0.0856], ["Ge", 0.2507, 0.2473, 0.0878], ["Ge", 0.0067, 0.4909, 0.0858], ["Ge", 0.2434, 0.7543, 0.0834], ["Ge", 0.5104, 0.9953, 0.0879], ["Ge", 0.7435, 0.2594, 0.085], ["Ge", 0.5036, 0.5036, 0.086], ["Ge", 0.7487, 0.7487, 0.0876], ["Ge", 0.1278, 0.3587, 0.0435], ["Sn", 0.4053, 0.1454, 0.0444], ["Ge", 0.1333, 0.8774, 0.0339], ["Sn", 0.3761, 0.6275, 0.0386], ["Ge", 0.6386, 0.4025, 0.0396], ["Sn", 0.8802, 0.1202, 0.0457], ["Ge", 0.6339, 0.8762, 0.0451], ["Sn", 0.8589, 0.604, 0.0415], ["Ge", 0.0212, 0.2181, 0.9955], ["Ge", 0.3073, 0.0058, 0.9944], ["Ge", 0.9675, 0.7608, 0.994], ["Ge", 0.2648, 0.4629, 0.0013], ["Ge", 0.4939, 0.3025, 0.9935], ["Ge", 0.7767, 0.9719, 0.0009], ["Ge", 0.4882, 0.7921, 0.0012], ["Ge", 0.7783, 0.4504, 0.9751], ["O", 0.4161, 0.1327, 0.5067], ["O", 0.8743, 0.284, 0.593], ["O", 0.5627, 0.3934, 0.7363], ["O", 0.5354, 0.5308, 0.9693], ["O", 0.7796, 0.742, 0.8089], ["P", 0.3369, 0.3702, 0.5824], ["O", 0.4878, 0.695, 0.5946], ["O", 0.9679, 0.268, 0.8797], ["O", 0.1278, 0.9775, 0.4739], ["O", 0.4991, 0.2664, 0.6726], ["O", 0.5484, 0.9816, 0.4702], ["O", 0.3957, 0.3803, 0.4351], ["O", 0.4865, 0.6058, 0.7405], ["O", 0.7826, 0.7195, 0.6988], ["O", 0.3611, 0.364, 0.9769], ["O", 0.2219, 0.4311, 0.5924], ["Si", 0.5332, 0.7359, 0.6368], ["O", 0.7065, 0.0666, 0.9668], ["O", 0.4094, 0.9291, 0.7105], ["O", 0.5609, 0.9996, 0.5475], ["O", 0.6383, 0.1651, 0.5033], ["O", 0.7795, 0.1318, 0.6465], ["Si", 0.2009, 0.1471, 0.9334], ["O", 0.8656, 0.8675, 0.9765], ["Si", 0.5598, 0.5082, 0.7642], ["O", 0.3667, 0.3901, 0.854], ["O", 0.1485, 0.3685, 0.85], ["O", 0.0096, 0.6756, 0.951], ["O", 0.8035, 0.9256, 0.6802], ["Si", 0.231, 0.6668, 0.8356], ["O", 0.4857, 0.4886, 0.8038], ["O", 0.3503, 0.9441, 0.854], ["O", 0.5135, 0.6188, 0.5266], ["O", 0.8569, 0.4072, 0.4209], ["O", 0.118, 0.0159, 0.6623], ["P", 0.077, 0.8982, 0.6619], ["P", 0.6463, 0.2994, 0.5092], ["O", 0.744, 0.1192, 0.5699], ["O", 0.3207, 0.0957, 0.9505], ["O", 0.2953, 0.1238, 0.7909], ["O", 0.0395, 0.4738, 0.9068], ["O", 0.7057, 0.528, 0.6709], ["Si", 0.8625, 0.8337, 0.7136], ["P", 0.8584, 0.8029, 0.7833], ["Si", 0.4097, 0.5864, 0.7019], ["O", 0.5706, 0.747, 0.9572], ["O", 0.5464, 0.3502, 0.5285], ["P", 0.6099, 0.6218, 0.9524], ["P", 0.4696, 0.9679, 0.6759], ["O", 0.1079, 0.5617, 0.5397], ["O", 0.2411, 0.6289, 0.6286], ["O", 0.0723, 0.6247, 0.6757], ["O", 0.1609, 0.5078, 0.9668], ["O", 0.8647, 0.4121, 0.8037], ["O", 0.8766, 0.6403, 0.6396], ["O", 0.0284, 0.8592, 0.6195], ["O", 0.4322, 0.4642, 0.5819], ["O", 0.5612, 0.4106, 0.8774], ["O", 0.8088, 0.8994, 0.7535], ["P", 0.4225, 0.83, 0.8487], ["Si", 0.456, 0.19, 0.6364], ["O", 0.3032, 0.6995, 0.9521], ["O", 0.3571, 0.8646, 0.4389], ["Si", 0.1828, 0.5693, 0.5843], ["O", 0.834, 0.2082, 0.4669], ["O", 0.8656, 0.8554, 0.5658], ["O", 0.9969, 0.1333, 0.5057], ["O", 0.3843, 0.2533, 0.7386], ["O", 0.6516, 0.3512, 0.8163], ["Si", 0.5101, 0.377, 0.8321], ["P", 0.1949, 0.6752, 0.6675], ["O", 0.9476, 0.0662, 0.91], ["Si", 0.5381, 0.0672, 0.5065], ["O", 0.4134, 0.905, 0.978], ["O", 0.5934, 0.0245, 0.682], ["O", 0.3614, 0.2758, 0.6128], ["O", 0.9064, 0.9095, 0.4304], ["O", 0.8495, 0.8067, 0.4935], ["O", 0.1868, 0.8079, 0.6649], ["O", 0.764, 0.2937, 0.9822], ["O", 0.4649, 0.2585, 0.8076], ["O", 0.9572, 0.8685, 0.8082], ["O", 0.9659, 0.4403, 0.6555], ["O", 0.2429, 0.2442, 0.4728], ["O", 0.4039, 0.0664, 0.6513], ["O", 0.5495, 0.1582, 0.6036], ["Si", 0.4325, 0.6028, 0.5656], ["P", 0.3547, 0.2308, 0.783], ["P", 0.2913, 0.7438, 0.9127], ["O", 0.1287, 0.9311, 0.8396], ["O", 0.0056, 0.1417, 0.4304], ["P", 0.2583, 0.4096, 0.8302], ["O", 0.9575, 0.2591, 0.9489], ["O", 0.9408, 0.0603, 0.5975], ["O", 0.6156, 0.6048, 0.9048], ["O", 0.3185, 0.3128, 0.5425], ["O", 0.5663, 0.244, 0.9508], ["P", 0.9812, 0.5475, 0.5279], ["O", 0.7378, 0.6096, 0.9652], ["O", 0.9305, 0.4417, 0.5488], ["O", 0.6727, 0.9612, 0.6156], ["O", 0.0617, 0.9455, 0.5469], ["O", 0.1447, 0.8763, 0.7666], ["Si", 0.9757, 0.9338, 0.5835], ["O", 0.7042, 0.732, 0.5429], ["Si", 0.6279, 0.0556, 0.5842], ["O", 0.0499, 0.5821, 0.6051], ["O", 0.9143, 0.6591, 0.5434], ["P", 0.6644, 0.4874, 0.889], ["O", 0.1888, 0.0791, 0.8916], ["O", 0.2958, 0.6222, 0.5593], ["O", 0.674, 0.7208, 0.6368], ["O", 0.9264, 0.7427, 0.7493], ["O", 0.6279, 0.7169, 0.4731], ["Si", 0.298, 0.2004, 0.5129], ["O", 0.3411, 0.7461, 0.8235], ["O", 0.1197, 0.1211, 0.9718], ["O", 0.4115, 0.7711, 0.8917], ["Si", 0.8371, 0.1521, 0.6036], ["P", 0.8077, 0.3875, 0.5706], ["O", 0.6927, 0.5293, 0.778], ["O", 0.7406, 0.432, 0.9196], ["Si", 0.7001, 0.2002, 0.9532], ["P", 0.9125, 0.1867, 0.9125], ["P", 0.8315, 0.7651, 0.5348], ["O", 0.4739, 0.6495, 0.6669], ["O", 0.6605, 0.3413, 0.466], ["P", 0.9861, 0.5589, 0.6446], ["O", 0.1144, 0.7246, 0.8197], ["O", 0.7319, 0.5206, 0.8515], ["O", 0.9933, 0.8477, 0.6915], ["O", 0.2708, 0.3448, 0.7903], ["O", 0.1748, 0.28, 0.9191], ["Si", 0.221, 0.9583, 0.8732], ["O", 0.2762, 0.6433, 0.7011], ["O", 0.7772, 0.2057, 0.9117], ["Si", 0.4602, 0.3397, 0.7107], ["O", 0.2072, 0.1124, 0.5328], ["O", 0.218, 0.8569, 0.9075], ["O", 0.4887, 0.8677, 0.6443], ["P", 0.7464, 0.446, 0.8104], ["O", 0.2327, 0.6552, 0.8833], ["P", 0.6385, 0.6435, 0.509], ["Si", 0.1015, 0.0391, 0.5146], ["P", 0.7533, 0.6422, 0.6643], ["O", 0.2393, 0.5367, 0.8178], ["O", 0.971, 0.544, 0.4838], ["Si", 0.0799, 0.3474, 0.8924], ["Si", 0.7177, 0.0085, 0.6588], ["P", 0.091, 0.8541, 0.8042], ["O", 0.0194, 0.3235, 0.4722], ["O", 0.7144, 0.5416, 0.5089], ["O", 0.3857, 0.4501, 0.6945], ["O", 0.5381, 0.841, 0.8339], ["O", 0.1247, 0.7625, 0.4446], ["O", 0.9301, 0.4732, 0.9745], ["P", 0.965, 0.2024, 0.4683], ["O", 0.7656, 0.3182, 0.5312], ["Si", 0.0346, 0.5369, 0.9501]]}, "structure_after_r2scan": {"lattice_angstrom": [[11.592, 0.0, 0.0], [0.0, 11.592, 0.0], [0.0, 0.0, 34.175]], "sites_fractional": [["Ge", 0.0624, 0.8869, 0.4358], ["Ge", 0.2804, 0.2746, 0.4276], ["Ge", 0.9813, 0.4442, 0.4363], ["Ge", 0.2574, 0.7569, 0.415], ["Ge", 0.4792, 0.9356, 0.4256], ["Ge", 0.7403, 0.2863, 0.4251], ["Ge", 0.501, 0.4749, 0.4426], ["Ge", 0.7984, 0.783, 0.4381], ["Ge", 0.1307, 0.3693, 0.3858], ["Sn", 0.3923, 0.1177, 0.3879], ["Ge", 0.1407, 0.8767, 0.3702], ["Sn", 0.3943, 0.5989, 0.3841], ["Ge", 0.6046, 0.3979, 0.3784], ["Sn", 0.8683, 0.1298, 0.3819], ["Ge", 0.6355, 0.849, 0.3868], ["Sn", 0.8919, 0.6182, 0.3916], ["Ge", 0.0071, 0.2557, 0.3398], ["Ge", 0.2595, 0.0128, 0.3372], ["Ge", 0.9997, 0.75, 0.3393], ["Ge", 0.244, 0.495, 0.3401], ["Ge", 0.5049, 0.254, 0.3391], ["Ge", 0.7381, 0.9849, 0.3414], ["Ge", 0.5038, 0.7472, 0.3398], ["Ge", 0.7513, 0.5057, 0.3408], ["Ge", 0.125, 0.125, 0.2982], ["Ge", 0.375, 0.375, 0.2982], ["Ge", 0.125, 0.625, 0.2982], ["Ge", 0.375, 0.875, 0.2982], ["Ge", 0.625, 0.125, 0.2982], ["Ge", 0.875, 0.375, 0.2982], ["Ge", 0.625, 0.625, 0.2982], ["Ge", 0.875, 0.875, 0.2982], ["Ge", 0.0041, 0.9959, 0.2572], ["Ge", 0.2459, 0.2541, 0.2572], ["Ge", 0.0041, 0.4959, 0.2572], ["Ge", 0.2459, 0.7541, 0.2572], ["Ge", 0.5041, 0.9959, 0.2572], ["Ge", 0.7459, 0.2541, 0.2572], ["Ge", 0.5041, 0.4959, 0.2572], ["Ge", 0.7459, 0.7541, 0.2572], ["Ge", 0.125, 0.375, 0.2134], ["Sn", 0.375, 0.125, 0.2134], ["Ge", 0.125, 0.875, 0.2134], ["Sn", 0.375, 0.625, 0.2134], ["Ge", 0.625, 0.375, 0.2134], ["Sn", 0.875, 0.125, 0.2134], ["Ge", 0.625, 0.875, 0.2134], ["Sn", 0.875, 0.625, 0.2134], ["Ge", 0.0041, 0.2541, 0.1696], ["Ge", 0.2459, 0.9959, 0.1696], ["Ge", 0.0041, 0.7541, 0.1696], ["Ge", 0.2459, 0.4959, 0.1696], ["Ge", 0.5041, 0.2541, 0.1696], ["Ge", 0.7459, 0.9959, 0.1696], ["Ge", 0.5041, 0.7541, 0.1696], ["Ge", 0.7459, 0.4959, 0.1696], ["Ge", 0.125, 0.125, 0.1286], ["Ge", 0.375, 0.375, 0.1286], ["Ge", 0.125, 0.625, 0.1286], ["Ge", 0.375, 0.875, 0.1286], ["Ge", 0.625, 0.125, 0.1286], ["Ge", 0.875, 0.375, 0.1286], ["Ge", 0.625, 0.625, 0.1286], ["Ge", 0.875, 0.875, 0.1286], ["Ge", 0.012, 0.9907, 0.0859], ["Ge", 0.2473, 0.2484, 0.0891], ["Ge", 0.004, 0.4941, 0.0873], ["Ge", 0.2385, 0.7559, 0.0841], ["Ge", 0.5069, 0.9984, 0.0889], ["Ge", 0.7393, 0.26, 0.0863], ["Ge", 0.5002, 0.5068, 0.0863], ["Ge", 0.7447, 0.7516, 0.0891], ["Ge", 0.1186, 0.3584, 0.0468], ["Sn", 0.3892, 0.1364, 0.045], ["Ge", 0.1236, 0.875, 0.0341], ["Sn", 0.3652, 0.6244, 0.039], ["Ge", 0.6262, 0.3947, 0.0415], ["Sn", 0.8698, 0.1185, 0.0472], ["Ge", 0.6264, 0.8749, 0.0474], ["Sn", 0.8588, 0.6109, 0.0452], ["Ge", 0.0073, 0.2238, 0.0005], ["Ge", 0.2889, 0.997, 0.9979], ["Ge", 0.9579, 0.7594, 0.9972], ["Ge", 0.2506, 0.4591, 0.0044], ["Ge", 0.4786, 0.294, 0.9981], ["Ge", 0.7659, 0.9693, 0.0038], ["Ge", 0.4791, 0.7905, 0.0053], ["Ge", 0.757, 0.4421, 0.983], ["O", 0.4012, 0.1191, 0.5056], ["O", 0.8604, 0.2701, 0.5937], ["O", 0.5406, 0.3832, 0.7412], ["O", 0.5126, 0.5331, 0.9747], ["O", 0.7516, 0.7417, 0.8087], ["P", 0.3217, 0.3498, 0.5858], ["O", 0.4678, 0.6749, 0.598], ["O", 0.9543, 0.2554, 0.884], ["O", 0.1227, 0.9659, 0.4754], ["O", 0.4757, 0.2479, 0.679], ["O", 0.5382, 0.9622, 0.473], ["O", 0.3817, 0.3751, 0.4448], ["O", 0.4634, 0.5954, 0.7445], ["O", 0.766, 0.7056, 0.7002], ["O", 0.3461, 0.3573, 0.9813], ["O", 0.2062, 0.4104, 0.5951], ["Si", 0.5182, 0.718, 0.6389], ["O", 0.6873, 0.0591, 0.9704], ["O", 0.4013, 0.9088, 0.7142], ["O", 0.5361, 0.9922, 0.5504], ["O", 0.6266, 0.1464, 0.5042], ["O", 0.7624, 0.1196, 0.6482], ["Si", 0.1838, 0.1457, 0.938], ["O", 0.8532, 0.8627, 0.9803], ["Si", 0.5365, 0.4989, 0.7687], ["O", 0.341, 0.3913, 0.8597], ["O", 0.1241, 0.3697, 0.8547], ["O", 0.9926, 0.6694, 0.9549], ["O", 0.7887, 0.9108, 0.6795], ["Si", 0.2061, 0.6662, 0.841], ["O", 0.461, 0.4811, 0.8081], ["O", 0.3187, 0.9432, 0.8591], ["O", 0.5028, 0.594, 0.531], ["O", 0.838, 0.404, 0.4248], ["O", 0.0955, 0.0021, 0.6661], ["P", 0.0587, 0.8836, 0.6625], ["P", 0.6361, 0.2806, 0.5099], ["O", 0.722, 0.1101, 0.5723], ["O", 0.3009, 0.0834, 0.9529], ["O", 0.2655, 0.1225, 0.7977], ["O", 0.0147, 0.4663, 0.9119], ["O", 0.6906, 0.5129, 0.6747], ["Si", 0.8457, 0.8207, 0.7136], ["P", 0.8355, 0.7981, 0.7838], ["Si", 0.3919, 0.5744, 0.7047], ["O", 0.5591, 0.7456, 0.961], ["O", 0.5421, 0.3289, 0.5332], ["P", 0.5928, 0.6184, 0.9573], ["P", 0.4568, 0.9494, 0.6789], ["O", 0.0926, 0.5488, 0.5428], ["O", 0.2234, 0.6153, 0.6297], ["O", 0.0571, 0.6093, 0.6777], ["O", 0.1404, 0.4995, 0.9711], ["O", 0.8386, 0.4003, 0.809], ["O", 0.8623, 0.6222, 0.6423], ["O", 0.0158, 0.8476, 0.6197], ["O", 0.4177, 0.4429, 0.5864], ["O", 0.5356, 0.4067, 0.8829], ["O", 0.7917, 0.8923, 0.7526], ["P", 0.3942, 0.8309, 0.8561], ["Si", 0.4369, 0.1739, 0.6413], ["O", 0.2624, 0.7089, 0.9586], ["O", 0.3537, 0.8576, 0.4386], ["Si", 0.167, 0.5483, 0.5861], ["O", 0.8208, 0.1938, 0.4648], ["O", 0.8496, 0.8355, 0.5692], ["O", 0.9849, 0.1242, 0.5042], ["O", 0.3615, 0.2468, 0.7452], ["O", 0.6252, 0.3432, 0.822], ["Si", 0.4845, 0.3722, 0.8377], ["P", 0.1776, 0.6616, 0.6685], ["O", 0.931, 0.0614, 0.921], ["Si", 0.5227, 0.0526, 0.5074], ["O", 0.4025, 0.9027, 0.9832], ["O", 0.58, 0.0071, 0.6845], ["O", 0.3421, 0.2589, 0.6181], ["O", 0.9086, 0.8941, 0.4343], ["O", 0.8401, 0.7861, 0.497], ["O", 0.1688, 0.7943, 0.6663], ["O", 0.751, 0.2813, 0.9864], ["O", 0.4365, 0.2521, 0.8151], ["O", 0.9308, 0.8628, 0.8105], ["O", 0.9462, 0.4237, 0.6627], ["O", 0.2257, 0.2331, 0.475], ["O", 0.3878, 0.0479, 0.6556], ["O", 0.5323, 0.1456, 0.6091], ["Si", 0.4187, 0.5803, 0.5683], ["P", 0.3281, 0.2271, 0.7892], ["P", 0.2549, 0.746, 0.9182], ["O", 0.0964, 0.9362, 0.8426], ["O", 0.9963, 0.133, 0.4292], ["P", 0.2343, 0.4096, 0.835], ["O", 0.945, 0.2625, 0.9527], ["O", 0.9185, 0.0438, 0.5994], ["O", 0.5971, 0.5989, 0.9099], ["O", 0.3092, 0.2903, 0.5464], ["O", 0.5507, 0.2379, 0.9549], ["P", 0.9671, 0.533, 0.5289], ["O", 0.7186, 0.6018, 0.9711], ["O", 0.9211, 0.4221, 0.5485], ["O", 0.6533, 0.9488, 0.6169], ["O", 0.0402, 0.9372, 0.5468], ["O", 0.1212, 0.875, 0.7705], ["Si", 0.9572, 0.9203, 0.5837], ["O", 0.6899, 0.7124, 0.546], ["Si", 0.6066, 0.0455, 0.5864], ["O", 0.0344, 0.5521, 0.6086], ["O", 0.8975, 0.6382, 0.5478], ["P", 0.642, 0.4793, 0.8947], ["O", 0.1603, 0.0797, 0.8963], ["O", 0.2824, 0.5984, 0.5617], ["O", 0.6591, 0.7025, 0.6383], ["O", 0.9065, 0.7334, 0.7517], ["O", 0.6067, 0.7009, 0.4769], ["Si", 0.2832, 0.1849, 0.5139], ["O", 0.3186, 0.7436, 0.8303], ["O", 0.1089, 0.128, 0.9783], ["O", 0.3773, 0.7751, 0.8993], ["Si", 0.8189, 0.1404, 0.6048], ["P", 0.7966, 0.3715, 0.5684], ["O", 0.6683, 0.5206, 0.7837], ["O", 0.7147, 0.4235, 0.9258], ["Si", 0.6838, 0.193, 0.9569], ["P", 0.8975, 0.1824, 0.9185], ["P", 0.8167, 0.7453, 0.5375], ["O", 0.4634, 0.6334, 0.6707], ["O", 0.6441, 0.3238, 0.4672], ["P", 0.9699, 0.5379, 0.6479], ["O", 0.0911, 0.7274, 0.8252], ["O", 0.7099, 0.5103, 0.8569], ["O", 0.976, 0.8275, 0.6916], ["O", 0.2477, 0.3442, 0.7955], ["O", 0.1613, 0.2793, 0.9233], ["Si", 0.1883, 0.9596, 0.8769], ["O", 0.26, 0.6332, 0.7022], ["O", 0.763, 0.2009, 0.916], ["Si", 0.4384, 0.3275, 0.7156], ["O", 0.1923, 0.0988, 0.5349], ["O", 0.1794, 0.856, 0.9103], ["O", 0.4745, 0.8498, 0.6471], ["P", 0.721, 0.4361, 0.8157], ["O", 0.2045, 0.6524, 0.8887], ["P", 0.6245, 0.6246, 0.5111], ["Si", 0.0864, 0.0295, 0.5146], ["P", 0.7387, 0.6258, 0.666], ["O", 0.2157, 0.5371, 0.8225], ["O", 0.9614, 0.5367, 0.4853], ["Si", 0.0605, 0.3417, 0.8976], ["Si", 0.7017, 0.9955, 0.6593], ["P", 0.0655, 0.8543, 0.8077], ["O", 0.0027, 0.3152, 0.4714], ["O", 0.7028, 0.5245, 0.5107], ["O", 0.366, 0.4379, 0.6986], ["O", 0.5124, 0.844, 0.8442], ["O", 0.13, 0.7492, 0.4466], ["O", 0.9095, 0.4692, 0.9808], ["P", 0.952, 0.1936, 0.4664], ["O", 0.7598, 0.2976, 0.5299], ["Si", 0.0137, 0.5304, 0.9549]]}, "definitions": "The barrier for holes is the channel's valence edge less the insulator's, and that for electrons is the insulator's conduction edge less the channel's. By our own rule, the glass's valence edge passes over one filled level for every 20 anions, which in oxides usually puts it 0.2 to 0.7 eV under the highest, and with nitrogen can put it further. Its conduction edge passes over up to as many empty levels that are spread over fewer than ten atoms.", "notes_on_the_results": {"caveats": ["The channel has next to no gap in this calculation, and any that the real one has would lower the barrier for electrons."], "why_null": "Most of this design's stacks have no gap, so charge can cross their interfaces and pin the line-up. The mean barriers are left null, as are those of each stack with no gap."}, "run_times": ["r²SCAN and HSE06 on the channel's crystal in our DFT code (8 atoms): 55 s on 16 vCPUs (Intel Xeon).", "melt, quench and vibrations of the glass with PET-MAD, 6 runs (117 atoms): 1,514 to 3,008 s each on 4 vCPUs (AMD EPYC, Intel Xeon).", "r²SCAN relaxation of the glass in our DFT code, 6 runs (117 atoms): 183 to 1,057 s each on 16 vCPUs (AMD EPYC).", "levels of the glass in our DFT code, once with HSE06 and twice with dielectric-dependent PBE0, 6 runs (117 atoms): 254 to 480 s each on 16 vCPUs (AMD EPYC).", "melt and quench of the insulator on the channel with PET-MAD, 10 runs (247 atoms): 591 to 1,438 s each on 16 vCPUs (AMD EPYC, Intel Xeon).", "r²SCAN relaxation of the stack in our DFT code, 10 runs (247 atoms): 266 to 717 s each on 16 vCPUs (AMD EPYC, Intel Xeon)."]}